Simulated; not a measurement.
{"material": "amorphous Ge₂₂Se₅₅Te₂₃", "nominal_atomic_percent": {"Ge": 22.0, "Se": 55.0, "Te": 23.0}, "how_its_cells_were_made": "A learned potential (a NEP) cooled 6 melts of about 100 atoms (starting temperature 1200 K) at 0.7 K/ps, under 0.3 GPa, and another, PET-MAD, annealed them. VASP, in r²SCAN+rVV10 without spin, then relaxed each glass's atoms and volume at 0 K. The melts were cooled under a load, which was chosen to bring six trial glasses near their measured densities. So fast a quench leaves more disorder than a real glass has, and the composition may really crystallise or unmix.", "cell": "Number 2 of 6. One cell's values scatter about the glass's.", "atoms_in_the_cell": {"Ge": 22, "Se": 55, "Te": 23}, "structure": {"method": "A learned potential's quench, last relaxed in r²SCAN+rVV10 by our DFT code.", "cubic_cell_side_angstrom": 14.752, "positions_angstrom": {"Ge": [[10.93, 12.39, 7.69], [10.64, 2.8, 8.96], [9.02, 1.18, 11.53], [12.5, 5.55, 7.57], [5.14, 9.37, 5.82], [13.34, 5.61, 11.65], [8.21, 10.1, 7.61], [6.33, 6.44, 11.8], [1.72, 4.19, 10.43], [9.36, 1.69, 2.75], [7.58, 12.58, 12.81], [2.48, 3.64, 7.54], [10.82, 4.95, 3.17], [12.87, 2.33, 1.91], [4.74, 13.1, 13.73], [13.85, 13.01, 8.27], [5.24, 9.04, 9.37], [9.57, 4.75, 11.96], [2.73, 1.13, 5.2], [7.44, 4.66, 2.18], [14.62, 14.08, 3.21], [10.0, 10.67, 10.62]], "Se": [[12.73, 10.91, 8.12], [13.82, 10.06, 0.06], [10.85, 1.58, 0.9], [6.38, 6.98, 9.48], [13.66, 13.95, 10.42], [4.69, 11.69, 5.65], [1.41, 12.59, 7.76], [13.02, 4.66, 2.33], [10.35, 10.4, 2.85], [5.7, 13.37, 11.58], [4.36, 8.25, 3.87], [2.56, 11.77, 1.68], [9.36, 14.13, 13.09], [12.7, 3.2, 7.87], [6.17, 12.37, 3.97], [7.64, 8.42, 1.95], [5.85, 5.94, 0.92], [1.3, 5.48, 8.48], [3.81, 9.32, 11.27], [1.04, 2.6, 5.96], [7.14, 5.24, 4.44], [13.3, 1.15, 3.96], [9.22, 14.35, 3.86], [11.24, 1.61, 10.92], [14.41, 3.51, 11.39], [7.18, 2.3, 1.92], [12.03, 10.03, 11.59], [2.95, 5.24, 12.14], [3.76, 2.12, 3.27], [10.6, 6.96, 4.42], [9.45, 4.78, 9.58], [8.26, 2.99, 12.9], [8.23, 10.38, 12.22], [4.42, 0.8, 6.75], [11.6, 4.93, 13.13], [0.03, 6.64, 13.29], [7.46, 1.15, 9.69], [2.8, 2.31, 9.48], [13.95, 5.93, 5.74], [9.31, 11.64, 6.15], [0.58, 8.71, 2.57], [13.68, 11.91, 3.62], [3.81, 0.41, 14.37], [12.23, 14.24, 6.97], [1.81, 13.73, 4.62], [10.23, 3.05, 4.48], [3.67, 8.69, 7.58], [9.78, 12.85, 9.72], [6.5, 11.03, 8.97], [6.64, 12.43, 0.25], [0.14, 8.99, 13.04], [8.51, 6.7, 12.72], [9.5, 5.34, 1.24], [9.79, 8.98, 8.97], [7.35, 8.55, 6.05]], "Te": [[3.57, 14.34, 2.02], [13.02, 7.17, 9.61], [4.42, 5.0, 6.53], [0.78, 12.67, 11.72], [9.35, 9.88, 0.5], [13.65, 8.48, 5.99], [2.15, 7.16, 1.39], [8.99, 1.22, 7.66], [2.43, 4.73, 2.83], [5.88, 3.02, 5.28], [3.98, 4.27, 0.56], [14.7, 1.95, 0.14], [5.25, 4.06, 12.03], [1.35, 9.14, 5.05], [5.46, 9.81, 2.18], [2.92, 11.24, 13.98], [10.07, 6.11, 6.73], [11.68, 12.44, 2.09], [5.14, 8.25, 13.19], [6.96, 14.64, 5.14], [1.35, 10.91, 9.66], [14.64, 14.03, 0.61], [11.78, 11.4, 13.82]]}}, "density": {"method": "The volume that VASP's r²SCAN+rVV10 gave after the learned potential's quench.", "known_error": "It was about 4% under the measured density in 32 chalcogenide glasses and films.", "g_per_cm3": 4.59}, "thermal_conductivity": {"method": "Calculated by the harmonic theory of Allen and Feldman, in r²SCAN+rVV10 without spin, by our plane-wave PAW DFT code. That relaxed the cell's atoms again at its volume, to 0.003 eV/Å, and found its force constants by perturbation theory, at 300 eV and Γ. They were interpolated to 4×4×4 wavevectors. The long-ranged forces of the Born charges are left out in this cell, where the filled and empty levels at that k-point, which may be a defect's, lie within 0.5 eV, and the levels there are smeared by 0.05 eV. A mode's diffusivity sums its couplings to the others by the heat flux, and we gave that sum's delta function a Gaussian's standard deviation of 0.34 meV, which is four spacings of the lower half of the modes. The modes have Bose–Einstein statistics, and the structure is frozen at every temperature. Anharmonicity, the long free paths of sound waves, any electrons' heat and a film's interfaces are left out.", "known_error": "It usually reads low, and it failed its check on changes. For about 35 chalcogenide glasses and films at room temperature, it gave a median of about 0.75 of the measured value, and 0.6 to 1.15 for eight in ten. Most bulk selenides read about 0.7, as did Ge₂Sb₂Te₅, the best-measured film, while one laboratory's films and two Te-rich glasses mostly read high. It followed the changes among bulk Ge–Ga–Se glasses, but among like tellurides it did worse than assuming none. Other temperatures are unchecked, and many such glasses soften or crystallise below 600 K.", "at_300_k_w_per_m_k": 0.118, "along_x_y_and_z_at_300_k_w_per_m_k": [0.137, 0.104, 0.113], "by_temperature_w_per_m_k": {"100 K": 0.109, "150 K": 0.114, "200 K": 0.116, "250 K": 0.117, "300 K": 0.118, "400 K": 0.119, "500 K": 0.119, "600 K": 0.119}}, "run_times": ["r²SCAN+rVV10 relaxation, perturbation theory and Allen–Feldman sums in our DFT code (100 atoms): 1,114 s on 16 vCPUs (AMD EPYC)."]}